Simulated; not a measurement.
{"formula": "BaRu2P2", "space_group": "I4/mmm", "property": "surface energy and work function", "of": {"face": "(1 0 3)", "termination": "Ru, with BaP2 at 0.72 Å beneath it as cut"}, "method": {"name": "r²SCAN on a slab", "program": "dft", "known_error": "In our r²SCAN tests, work functions were 0.2 eV too low on average and up to 0.7 (37 faces of 16 crystals), and five elements' mean surface energies within 21% of measurement; compounds' are untested."}, "notes": ["Those differ slightly, which adds to the error of any difference between the runs, and can by itself fail a check.", "The surface stress is rough: in our test on one face of a metal, it went from 0.8 to 1.9 N/m with the mesh and the thickness.", "The cut breaks 11.5 Ba–P (3.44 Å), 5.8 Ru–P (2.31 Å) and 5.8 Ru–Ru (2.85 Å) bonds per nm², for the two new faces together.", "The slab is bare and stoichiometric. A learned potential (PET-OMat) chose its cut and starting positions, from which r²SCAN relaxed it. A reconstruction may have been missed, and no other thickness was tried."], "values": {"surface_energy_J_per_m2": 1.29, "work_function_eV": 3.67, "tensile_surface_stress_averaged_over_directions_N_per_m": 1.0, "outer_atoms_move_out_from_slab_middle_A": {"Ru": -0.14}}, "structure": {"cell": {"a": 4.035, "c": 12.237}, "sites": [["Ba", "2a", 0, 0, 0], ["Ru", "4d", 0, 0.5, 0.25], ["P", "4e", 0, 0, 0.3423]], "relaxed_in": "r²SCAN", "starting_structure": "a calculated one from the Materials Project", "slab": {"atoms": 25, "thickness_A": 14.3, "surface_cell": {"a": 4.04, "b": 8.84, "gamma": 103.2}}}, "ground_state": {"method": "r²SCAN", "program": "dft", "energy_above_hull_meV_per_atom": 0, "magnetic_order": "none"}, "run_times": {"this_property": ["The learned potential PET-OMat, first guess at the structure, which DFT may not use (5 atoms): 10 s on 4 vCPUs (AMD EPYC).", "The learned potential PET-OMat, screening and relaxations of candidate slabs, 3 runs (at most 112 atoms): from 36 s (1 face) to 82 s (12 faces) on 16 vCPUs (AMD EPYC), summing to 2.6 min.", "r²SCAN relaxation in a fixed cell, 4 runs (cell with vacuum): from 26 s (20 atoms, 81 k-points, 4 steps) to 45 s (25 atoms, 45 k-points, 5 steps) on 16 vCPUs (AMD EPYC), summing to 2.5 min.", "r²SCAN single point (30 atoms, 100 k-points, cell with vacuum): 70 s on 16 vCPUs (AMD EPYC).", "r²SCAN single point, 5 runs: from 20 s (10 atoms, 1,100 k-points) to 53 s (25 atoms, 98 k-points, cell with vacuum) on 16 vCPUs (AMD EPYC), summing to 3.2 min.", "r²SCAN single point, 2 runs (5 atoms): 55 s (2,254 k-points) and 62 s (1,904 k-points) on 4 vCPUs (AMD EPYC).", "Together these used 2.7 vCPU-hours.", "These runs were for 4 cuts of its faces together."]}}